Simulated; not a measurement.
{"material": "HfW₂ on diamond(001)", "family": "contacts to diamond", "design": {"semiconductor": "diamond", "face": "(001)", "contact": "HfW2", "termination": null}, "name": "HfW₂ on diamond(001)", "semiconductor": "diamond", "semiconductor_face": "(001)", "contact": "HfW2", "contact_structure": "relaxed from COD 1538989", "contact_space_group": "Fd-3m", "spin": "none, so any magnetic order is left out", "terminating_element": null, "segregated_element": null, "method": "Periodic cells of alternating semiconductor and contact, each with two interfaces and its own orientation of the contact, which takes the strain. The learned potential PET-MAD chose each cell's endings and arrangement. Our DFT code then relaxed all but the semiconductor's middle in r²SCAN (PAW, 480 eV). A barrier joins r²SCAN's Fermi level to the bulk's HSE06 band edges through the electrostatic potential in that middle, with spin–orbit coupling in the valence edge. It and the interface energy are means of the cell's two interfaces. The interface energy is against the bulk semiconductor and the strained contact, whose strain energy is the learned potential's, at the chemical potentials given, which are in the middle of any range that is left free, and against the pure element for any added atoms. That with no reservoir has each cell at the potentials that favour it least, of those that the two crystals allow. A relaxation has settled once its forces are under 0.12 eV/Å and the next step promises under 0.03 eV, or once they are under 0.35 eV/Å and two steps have gained under 0.03 eV.", "check_against_measurements": {"summary": "This method failed its comparison with measurements on such contacts. Against published hole barriers of 38 contacts on bare or terminated diamond, it was 0.62 eV off (root mean square), and 0.31 eV too high on average. The difference between two contacts or terminations was 0.66 eV off, which ties with the 0.67 eV of predicting none. Compounds and interface energies are unchecked. That comparison came before terminated faces were made to keep their order, and a rerun of most of those cases was no better. The calculated gap is 5.30 eV, against a measured 5.47 (as quoted by Baumann and Nemanich, Journal of Applied Physics 83, 2072, 1998). So these values are this method's, and aren't known to be a real contact's.", "properties": {}}, "notes": ["every interface is clean and at 0 K; the search lets the outer 3 to 4 Å of each crystal mix, which for a reactive metal can take up most or all of the contact, as that may be only 11 Å thick", "the search is short and can miss the lowest arrangement, and the barriers have no image lowering or band bending", "the k-mesh is shifted to leave out the zone's centre, so states at a band's very edge aren't sampled; a negative barrier means that the Fermi level lies in the band, and its size is rough", "VASP supplied the band edges' small steps from the k-mesh to the true extrema, and the spin–orbit shift"], "electron_barrier_eV": 3.95, "hole_barrier_eV": 1.34, "hse06_band_gap_eV": 5.3, "interface_energy_J_per_m2": 3.84, "interface_energy_with_no_reservoir_J_per_m2": 3.9, "values_are": "means over the cells", "cells_without_a_result": 0, "barrier_standard_error_eV": 0.16, "barrier_standard_error_is": "from these cells' scatter", "chemical_potentials_against_the_elements_eV": {"C": 0.0, "Hf": -0.25, "W": -0.12}, "cells": [{"contact_face": "(100)", "contact_strains_percent": [-0.4, -0.4], "area_angstrom2": 57.1, "formula": "C158Hf16W28", "electron_barrier_eV": 4.11, "hole_barrier_eV": 1.18, "interface_energy_J_per_m2": 4.09, "rough_electron_barriers_at_the_semiconductors_upper_and_lower_faces_from_the_field_in_its_middle_eV": [4.04, 4.19], "k_mesh": [4, 4, 1], "largest_force_eV_per_angstrom": 0.282, "relaxation_settled": true, "thickest_mixed_layer_angstrom": 0.4, "contact_atoms": 44, "contact_atoms_over_3.6_angstrom_from_the_semiconductors": 28, "structure_from_the_learned_potential": {"lattice_angstrom": [[7.553, 0.0, 0.0], [0.0, 7.553, 0.0], [-0.703, 1.42, 29.946]], "species": ["W", "W", "W", "W", "Hf", "Hf", "W", "W", "W", "W", "Hf", "C", "C", "Hf", "C", "C", "C", "C", "C", "C", "C", "C", "C", "C", "C", "C", "C", "C", "C", "C", "C", "C", "C", "C", "C", "C", "C", "C", "C", "C", "C", "C", "C", "C", "C", "C", "C", "C", "C", "C", "C", "C", "C", "C", "C", "C", "C", "C", "C", "C", "C", "C", "C", "C", "C", "C", "C", "C", "C", "C", "C", "C", "C", "C", "C", "C", "C", "C", "C", "C", "C", "C", "C", "C", "C", "C", "C", "C", "C", "C", "C", "C", "C", "C", "C", "C", "C", "C", "C", "C", "C", "C", "C", "C", "C", "C", "C", "C", "C", "C", "C", "C", "C", "C", "C", "C", "C", "C", "C", "C", "C", "C", "C", "C", "C", "C", "C", "C", "C", "C", "C", "C", "C", "C", "C", "C", "C", "C", "C", "C", "C", "C", "C", "C", "C", "C", "C", "C", "C", "C", "C", "C", "C", "C", "C", "C", "C", "C", "C", "C", "C", "C", "C", "C", "C", "C", "C", "C", "C", "C", "Hf", "Hf", "W", "W", "W", "W", "Hf", "Hf", "W", "W", "W", "W", "Hf", "Hf", "W", "W", "W", "W", "Hf", "Hf", "W", "W", "W", "W", "Hf", "Hf", "W", "W", "W", "W", "Hf", "Hf"], "cartesian_positions_angstrom": [[1.632, 4.117, -10.536], [3.611, 6.021, -10.459], [7.276, 2.182, -10.335], [5.471, 0.347, -10.215], [6.356, 5.062, -9.462], [2.657, 1.244, -9.282], [3.533, 4.063, -8.697], [1.694, 6.097, -8.685], [7.432, 0.402, -8.152], [5.304, 2.141, -8.129], [0.678, 3.4, -7.929], [7.428, 5.85, -7.593], [5.247, 4.242, -7.521], [4.722, 6.601, -7.335], [2.618, 2.526, -7.178], [2.501, 0.007, -7.168], [2.55, 5.032, -7.066], [2.546, 1.273, -6.299], [7.473, 6.327, -6.262], [2.558, 3.765, -6.24], [2.5, 6.313, -6.241], [5.07, 1.281, -6.222], [5.118, 3.754, -6.204], [0.006, 1.661, -6.186], [7.549, 3.382, -6.018], [1.21, 6.319, -5.386], [3.806, 1.25, -5.376], [6.283, 6.315, -5.383], [1.275, 1.31, -5.363], [3.824, 3.767, -5.354], [6.297, 1.302, -5.346], [6.314, 3.723, -5.304], [1.268, 3.737, -5.292], [3.724, 6.312, -5.302], [1.24, 0.016, -4.479], [6.293, 5.044, -4.473], [6.301, -0.004, -4.48], [3.787, 5.048, -4.468], [1.24, 5.051, -4.468], [3.784, 2.511, -4.463], [3.779, 0.002, -4.454], [1.303, 2.503, -4.408], [6.262, 2.51, -4.392], [0.0, 0.0, -3.561], [0.0, 2.518, -3.561], [0.0, 5.036, -3.561], [2.518, 0.0, -3.561], [2.518, 2.518, -3.561], [2.518, 5.036, -3.561], [5.036, 0.0, -3.561], [5.036, 2.518, -3.561], [5.036, 5.036, -3.561], [0.0, 1.259, -2.67], [0.0, 3.777, -2.67], [0.0, 6.294, -2.67], [2.518, 1.259, -2.67], [2.518, 3.777, -2.67], [2.518, 6.294, -2.67], [5.036, 1.259, -2.67], [5.036, 3.777, -2.67], [5.036, 6.294, -2.67], [1.259, 6.294, -1.78], [1.259, 1.259, -1.78], [1.259, 3.777, -1.78], [3.777, 6.294, -1.78], [3.777, 1.259, -1.78], [3.777, 3.777, -1.78], [6.294, 6.294, -1.78], [6.294, 1.259, -1.78], [6.294, 3.777, -1.78], [1.259, 7.553, -0.89], [1.259, 2.518, -0.89], [1.259, 5.036, -0.89], [3.777, 7.553, -0.89], [3.777, 2.518, -0.89], [3.777, 5.036, -0.89], [6.294, 7.553, -0.89], [6.294, 2.518, -0.89], [6.294, 5.036, -0.89], [2.518, 5.036, 0.0], [2.518, 0.0, 0.0], [2.518, 2.518, 0.0], [5.036, 5.036, 0.0], [5.036, 0.0, 0.0], [5.036, 2.518, 0.0], [7.553, 5.036, 0.0], [7.553, 0.0, 0.0], [7.553, 2.518, 0.0], [2.518, 6.294, 0.89], [2.518, 1.259, 0.89], [2.518, 3.777, 0.89], [5.036, 6.294, 0.89], [5.036, 1.259, 0.89], [5.036, 3.777, 0.89], [7.553, 6.294, 0.89], [7.553, 1.259, 0.89], [7.553, 3.777, 0.89], [3.777, 3.777, 1.78], [3.777, 6.294, 1.78], [3.777, 1.259, 1.78], [6.294, 3.777, 1.78], [6.294, 6.294, 1.78], [6.294, 1.259, 1.78], [1.259, 3.777, 1.78], [1.259, 6.294, 1.78], [1.259, 1.259, 1.78], [3.777, 5.036, 2.67], [3.777, 7.553, 2.67], [3.777, 2.518, 2.67], [6.294, 5.036, 2.67], [6.294, 7.553, 2.67], [6.294, 2.518, 2.67], [1.259, 5.036, 2.67], [1.259, 7.553, 2.67], [1.259, 2.518, 2.67], [5.036, 2.518, 3.561], [5.036, 5.036, 3.561], [5.036, 0.0, 3.561], [7.553, 2.518, 3.561], [7.553, 5.036, 3.561], [7.553, 0.0, 3.561], [2.518, 2.518, 3.561], [2.518, 5.036, 3.561], [2.518, 0.0, 3.561], [5.042, 3.777, 4.436], [2.512, 1.26, 4.438], [5.04, 1.259, 4.431], [2.514, 3.778, 4.44], [5.04, 6.289, 4.441], [2.513, 6.293, 4.437], [0.003, 3.779, 4.474], [-0.004, 1.26, 4.469], [7.552, 6.291, 4.473], [3.772, 6.28, 5.281], [3.783, 3.776, 5.283], [3.779, 1.252, 5.275], [6.282, 1.269, 5.364], [6.281, 3.785, 5.368], [1.268, 6.306, 5.375], [1.273, 3.791, 5.378], [1.261, 1.272, 5.372], [6.286, 6.294, 5.376], [3.778, 7.542, 6.109], [3.766, 2.514, 6.126], [3.782, 5.016, 6.138], [6.271, 2.532, 6.258], [1.291, 2.543, 6.272], [6.262, 0.018, 6.279], [1.278, 7.563, 6.277], [6.271, 5.031, 6.289], [1.292, 5.055, 6.298], [4.94, 7.54, 7.088], [2.619, 7.535, 7.1], [2.605, 2.506, 7.103], [4.939, 2.516, 7.116], [4.946, 5.019, 7.128], [2.628, 5.008, 7.143], [7.526, 2.567, 7.171], [0.001, 5.055, 7.198], [7.516, 0.022, 7.225], [2.959, 1.238, 7.894], [3.053, 6.262, 7.921], [4.635, 6.29, 7.916], [4.558, 1.213, 7.941], [4.571, 3.778, 7.961], [2.936, 3.733, 7.986], [0.024, 1.332, 8.008], [7.505, 6.305, 8.055], [0.023, 3.822, 8.088], [0.62, 1.526, 9.29], [5.935, 2.53, 9.316], [1.646, 6.894, 9.402], [6.582, 5.588, 9.793], [1.036, 3.624, 9.946], [4.76, 7.348, 9.947], [2.849, 1.841, 9.959], [3.808, 4.557, 10.874], [7.535, 0.817, 11.254], [0.944, 5.528, 11.907], [4.751, 1.759, 11.938], [2.883, 7.427, 11.944], [6.643, 3.673, 11.948], [5.661, 6.446, 12.843], [1.918, 2.714, 12.875], [6.619, 1.766, 13.872], [2.859, 5.519, 13.817], [0.975, 7.404, 13.863], [4.732, 3.65, 13.806], [0.018, 4.586, 14.791], [3.798, 0.808, 14.794], [0.965, 1.76, 15.757], [4.737, 5.525, 15.741], [6.619, 7.418, 15.75], [2.862, 3.639, 15.748], [1.908, 6.476, 16.685], [5.682, 2.695, 16.724], [2.87, 1.772, 17.678], [6.595, 5.511, 17.648], [4.757, 7.447, 17.662], [0.961, 3.613, 17.665], [3.802, 4.557, 18.615], [0.008, 0.836, 18.618]]}, "structure_relaxed_in_r2scan": {"lattice_angstrom": [[7.553, 0.0, 0.0], [0.0, 7.553, 0.0], [-0.727, 1.458, 29.988]], "species": ["W", "W", "W", "W", "Hf", "Hf", "W", "W", "W", "W", "Hf", "C", "C", "Hf", "C", "C", "C", "C", "C", "C", "C", "C", "C", "C", "C", "C", "C", "C", "C", "C", "C", "C", "C", "C", "C", "C", "C", "C", "C", "C", "C", "C", "C", "C", "C", "C", "C", "C", "C", "C", "C", "C", "C", "C", "C", "C", "C", "C", "C", "C", "C", "C", "C", "C", "C", "C", "C", "C", "C", "C", "C", "C", "C", "C", "C", "C", "C", "C", "C", "C", "C", "C", "C", "C", "C", "C", "C", "C", "C", "C", "C", "C", "C", "C", "C", "C", "C", "C", "C", "C", "C", "C", "C", "C", "C", "C", "C", "C", "C", "C", "C", "C", "C", "C", "C", "C", "C", "C", "C", "C", "C", "C", "C", "C", "C", "C", "C", "C", "C", "C", "C", "C", "C", "C", "C", "C", "C", "C", "C", "C", "C", "C", "C", "C", "C", "C", "C", "C", "C", "C", "C", "C", "C", "C", "C", "C", "C", "C", "C", "C", "C", "C", "C", "C", "C", "C", "C", "C", "C", "C", "Hf", "Hf", "W", "W", "W", "W", "Hf", "Hf", "W", "W", "W", "W", "Hf", "Hf", "W", "W", "W", "W", "Hf", "Hf", "W", "W", "W", "W", "Hf", "Hf", "W", "W", "W", "W", "Hf", "Hf"], "cartesian_positions_angstrom": [[1.655, 4.135, -10.569], [3.603, 6.032, -10.497], [7.282, 2.177, -10.38], [5.474, 0.358, -10.304], [6.36, 5.097, -9.441], [2.66, 1.234, -9.284], [3.544, 4.07, -8.714], [1.67, 6.088, -8.715], [7.423, 0.452, -8.302], [5.296, 2.143, -8.151], [0.668, 3.365, -7.962], [7.411, 5.947, -7.569], [5.277, 4.197, -7.547], [4.779, 6.503, -7.203], [2.62, 2.522, -7.191], [2.496, -0.002, -7.179], [2.56, 5.042, -7.078], [2.538, 1.264, -6.311], [7.497, 6.276, -6.214], [2.565, 3.769, -6.262], [2.479, 6.313, -6.254], [5.055, 1.273, -6.233], [5.117, 3.781, -6.196], [0.008, 1.621, -6.206], [7.546, 3.393, -6.036], [1.217, 6.31, -5.379], [3.794, 1.255, -5.387], [6.294, 6.316, -5.374], [1.273, 1.3, -5.376], [3.82, 3.776, -5.362], [6.294, 1.298, -5.361], [6.303, 3.73, -5.3], [1.265, 3.724, -5.303], [3.715, 6.316, -5.304], [1.248, 0.017, -4.483], [6.3, 5.044, -4.464], [6.308, 0.005, -4.473], [3.778, 5.052, -4.464], [1.244, 5.031, -4.47], [3.784, 2.515, -4.466], [3.766, 0.003, -4.454], [1.301, 2.502, -4.418], [6.265, 2.508, -4.4], [0.0, 0.0, -3.561], [0.0, 2.518, -3.561], [0.0, 5.036, -3.561], [2.518, 0.0, -3.561], [2.518, 2.518, -3.561], [2.518, 5.036, -3.561], [5.036, 0.0, -3.561], [5.036, 2.518, -3.561], [5.036, 5.036, -3.561], [0.0, 1.259, -2.67], [0.0, 3.777, -2.67], [0.0, 6.294, -2.67], [2.518, 1.259, -2.67], [2.518, 3.777, -2.67], [2.518, 6.294, -2.67], [5.036, 1.259, -2.67], [5.036, 3.777, -2.67], [5.036, 6.294, -2.67], [1.259, 6.294, -1.78], [1.259, 1.259, -1.78], [1.259, 3.777, -1.78], [3.777, 6.294, -1.78], [3.777, 1.259, -1.78], [3.777, 3.777, -1.78], [6.294, 6.294, -1.78], [6.294, 1.259, -1.78], [6.294, 3.777, -1.78], [1.259, 7.553, -0.89], [1.259, 2.518, -0.89], [1.259, 5.036, -0.89], [3.777, 7.553, -0.89], [3.777, 2.518, -0.89], [3.777, 5.036, -0.89], [6.294, 7.553, -0.89], [6.294, 2.518, -0.89], [6.294, 5.036, -0.89], [2.518, 5.036, 0.0], [2.518, 0.0, 0.0], [2.518, 2.518, 0.0], [5.036, 5.036, 0.0], [5.036, 0.0, 0.0], [5.036, 2.518, 0.0], [7.553, 5.036, 0.0], [7.553, 0.0, 0.0], [7.553, 2.518, 0.0], [2.518, 6.294, 0.89], [2.518, 1.259, 0.89], [2.518, 3.777, 0.89], [5.036, 6.294, 0.89], [5.036, 1.259, 0.89], [5.036, 3.777, 0.89], [7.553, 6.294, 0.89], [7.553, 1.259, 0.89], [7.553, 3.777, 0.89], [3.777, 3.777, 1.78], [3.777, 6.294, 1.78], [3.777, 1.259, 1.78], [6.294, 3.777, 1.78], [6.294, 6.294, 1.78], [6.294, 1.259, 1.78], [1.259, 3.777, 1.78], [1.259, 6.294, 1.78], [1.259, 1.259, 1.78], [3.777, 5.036, 2.67], [3.777, 7.553, 2.67], [3.777, 2.518, 2.67], [6.294, 5.036, 2.67], [6.294, 7.553, 2.67], [6.294, 2.518, 2.67], [1.259, 5.036, 2.67], [1.259, 7.553, 2.67], [1.259, 2.518, 2.67], [5.036, 2.518, 3.561], [5.036, 5.036, 3.561], [5.036, 0.0, 3.561], [7.553, 2.518, 3.561], [7.553, 5.036, 3.561], [7.553, 0.0, 3.561], [2.518, 2.518, 3.561], [2.518, 5.036, 3.561], [2.518, 0.0, 3.561], [5.041, 3.778, 4.438], [2.511, 1.257, 4.44], [5.041, 1.26, 4.437], [2.511, 3.78, 4.436], [5.044, 6.29, 4.439], [2.513, 6.293, 4.445], [0.007, 3.777, 4.473], [-0.001, 1.258, 4.473], [7.55, 6.294, 4.479], [3.781, 6.282, 5.283], [3.777, 3.774, 5.283], [3.777, 1.255, 5.28], [6.281, 1.267, 5.368], [6.283, 3.779, 5.362], [1.265, 6.294, 5.38], [1.279, 3.789, 5.376], [1.264, 1.259, 5.376], [6.282, 6.289, 5.382], [3.785, 7.541, 6.108], [3.768, 2.515, 6.128], [3.782, 5.02, 6.14], [6.269, 2.532, 6.263], [1.286, 2.529, 6.271], [6.262, 0.01, 6.279], [1.281, 7.552, 6.29], [6.272, 5.022, 6.292], [1.294, 5.044, 6.298], [4.945, 7.536, 7.082], [2.632, 7.535, 7.092], [2.602, 2.512, 7.113], [4.928, 2.512, 7.101], [4.951, 5.018, 7.134], [2.622, 5.011, 7.143], [7.54, 2.56, 7.155], [0.006, 5.051, 7.208], [7.52, 0.012, 7.22], [2.976, 1.231, 7.906], [3.052, 6.265, 7.928], [4.646, 6.293, 7.925], [4.568, 1.221, 7.933], [4.554, 3.783, 7.98], [2.923, 3.748, 7.973], [0.051, 1.324, 7.999], [7.494, 6.295, 8.065], [0.032, 3.813, 8.076], [0.645, 1.552, 9.244], [5.918, 2.594, 9.299], [1.625, 6.91, 9.366], [6.537, 5.654, 9.825], [1.022, 3.64, 9.919], [4.757, 7.423, 9.958], [2.846, 1.872, 9.98], [3.796, 4.618, 10.92], [7.538, 0.877, 11.251], [0.94, 5.572, 11.869], [4.742, 1.819, 11.924], [2.868, 7.479, 11.925], [6.638, 3.743, 11.944], [5.647, 6.51, 12.851], [1.912, 2.769, 12.867], [6.605, 1.821, 13.874], [2.837, 5.582, 13.82], [0.964, 7.455, 13.866], [4.712, 3.702, 13.82], [0.003, 4.635, 14.78], [3.778, 0.868, 14.77], [0.957, 1.81, 15.758], [4.718, 5.581, 15.742], [6.608, 7.471, 15.747], [2.841, 3.7, 15.748], [1.895, 6.527, 16.676], [5.661, 2.75, 16.712], [2.851, 1.816, 17.67], [6.584, 5.551, 17.629], [4.736, 7.496, 17.645], [0.945, 3.681, 17.648], [3.799, 4.599, 18.64], [-0.016, 0.882, 18.63]]}}, {"contact_face": "(100)", "contact_strains_percent": [5.0, 5.0], "area_angstrom2": 31.7, "formula": "C105Hf9W16", "electron_barrier_eV": 3.79, "hole_barrier_eV": 1.5, "interface_energy_J_per_m2": 3.58, "k_mesh": [6, 6, 1], "largest_force_eV_per_angstrom": 0.157, "relaxation_settled": true, "thickest_mixed_layer_angstrom": 0.0, "contact_atoms": 25, "contact_atoms_over_3.6_angstrom_from_the_semiconductors": 17, "structure_from_the_learned_potential": {"lattice_angstrom": [[2.518, 5.035, 0.0], [-5.035, 2.518, 0.0], [0.019, -2.533, 33.994]], "species": ["W", "W", "Hf", "W", "W", "Hf", "C", "C", "C", "C", "C", "C", "C", "C", "C", "C", "C", "C", "C", "C", "C", "C", "C", "C", "C", "C", "C", "C", "C", "C", "C", "C", "C", "C", "C", "C", "C", "C", "C", "C", "C", "C", "C", "C", "C", "C", "C", "C", "C", "C", "C", "C", "C", "C", "C", "C", "C", "C", "C", "C", "C", "C", "C", "C", "C", "C", "C", "C", "C", "C", "C", "C", "C", "C", "C", "C", "C", "C", "C", "C", "C", "C", "C", "C", "C", "C", "C", "C", "C", "C", "C", "C", "C", "C", "C", "C", "C", "C", "C", "C", "C", "C", "C", "C", "C", "C", "C", "C", "C", "C", "C", "Hf", "W", "W", "Hf", "W", "W", "Hf", "W", "W", "Hf", "W", "W", "Hf", "W", "W", "Hf", "W", "W", "Hf"], "cartesian_positions_angstrom": [[-0.674, 6.303, -12.497], [-1.865, 3.801, -12.491], [-0.005, 1.268, -11.407], [-2.543, 5.763, -10.62], [0.003, 4.343, -10.617], [-2.52, 2.522, -10.068], [-4.209, 3.778, -8.902], [-0.829, 1.257, -8.896], [-1.367, 6.246, -8.873], [1.246, 3.778, -8.879], [-1.144, 3.826, -8.875], [1.2, 2.52, -8.045], [-3.832, 2.496, -8.032], [1.314, 5.035, -8.043], [-1.199, 2.545, -8.038], [-1.257, 5.034, -8.009], [-2.511, 2.516, -7.15], [0.02, 5.07, -7.127], [-2.537, 5.008, -7.135], [2.505, 5.004, -7.081], [0.01, 2.544, -7.081], [-2.521, 3.766, -6.251], [-2.516, 1.266, -6.242], [0.006, 1.257, -6.216], [0.003, 3.796, -6.223], [-2.528, 6.276, -6.221], [-1.263, 6.292, -5.342], [-1.262, 3.781, -5.339], [-1.257, 1.264, -5.34], [-3.77, 3.778, -5.334], [1.255, 3.782, -5.331], [-1.257, 2.518, -4.449], [-1.258, 5.039, -4.452], [-3.777, 2.52, -4.451], [1.259, 2.524, -4.445], [1.259, 5.04, -4.445], [0.0, 5.036, -3.561], [-2.518, 2.518, -3.561], [-2.518, 5.036, -3.561], [0.0, 0.0, -3.561], [0.0, 2.518, -3.561], [0.0, 6.294, -2.67], [-2.518, 3.777, -2.67], [-2.518, 6.294, -2.67], [0.0, 1.259, -2.67], [0.0, 3.777, -2.67], [1.259, 3.777, -1.78], [-1.259, 1.259, -1.78], [-1.259, 3.777, -1.78], [-1.259, 6.294, -1.78], [-3.777, 3.777, -1.78], [1.259, 5.036, -0.89], [-1.259, 2.518, -0.89], [-1.259, 5.036, -0.89], [-3.777, 2.518, -0.89], [1.259, 2.518, -0.89], [-2.518, 5.036, 0.0], [0.0, 0.0, 0.0], [0.0, 2.518, 0.0], [0.0, 5.036, 0.0], [-2.518, 2.518, 0.0], [-2.518, 6.294, 0.89], [0.0, 1.259, 0.89], [0.0, 3.777, 0.89], [-2.518, 1.259, 0.89], [-2.518, 3.777, 0.89], [-1.259, 3.777, 1.78], [-1.259, 6.294, 1.78], [-3.777, 3.777, 1.78], [1.259, 3.777, 1.78], [-1.259, 1.259, 1.78], [-1.259, 5.036, 2.67], [-3.777, 2.518, 2.67], [1.259, 2.518, 2.67], [1.259, 5.036, 2.67], [-1.259, 2.518, 2.67], [0.0, 2.518, 3.561], [0.0, 5.036, 3.561], [-2.518, 2.518, 3.561], [-2.518, 5.036, 3.561], [0.0, 0.0, 3.561], [-0.006, 1.26, 4.448], [0.001, 3.775, 4.451], [-2.516, 3.778, 4.446], [-2.528, 1.259, 4.45], [-2.524, 6.294, 4.454], [-3.778, 3.771, 5.329], [-1.268, 6.296, 5.346], [-1.272, 1.261, 5.34], [-1.253, 3.774, 5.344], [1.258, 3.777, 5.35], [-1.264, 2.515, 6.226], [-3.81, 2.524, 6.225], [-3.762, 5.023, 6.216], [-1.258, 5.034, 6.246], [1.239, 5.043, 6.246], [0.028, 2.506, 7.08], [-2.559, 2.526, 7.08], [-2.495, 5.015, 7.127], [-0.043, 0.018, 7.134], [-0.008, 5.036, 7.153], [-2.524, 6.29, 8.01], [0.01, 3.715, 8.036], [-2.552, 1.315, 8.041], [-0.008, 1.319, 8.045], [-2.529, 3.719, 8.042], [1.296, 3.649, 8.866], [-3.782, 3.788, 8.877], [-1.32, 6.399, 8.884], [-1.266, 1.693, 8.9], [-1.272, 3.346, 8.899], [-0.001, 5.033, 10.069], [-3.212, 5.031, 10.62], [-4.312, 2.546, 10.628], [-1.256, 2.518, 11.416], [1.278, 4.376, 12.494], [-1.254, 5.702, 12.501], [-3.766, 3.782, 13.335], [-0.632, 3.772, 14.262], [-1.862, 1.264, 14.265], [-2.508, 6.296, 15.171], [0.008, 1.889, 16.09], [-2.504, 3.15, 16.092], [0.01, 5.036, 17.001], [-4.395, 2.514, 17.91], [-3.139, 5.038, 17.91], [-1.25, 2.518, 18.83], [-1.255, 5.681, 19.736], [1.275, 4.393, 19.737], [-3.769, 3.777, 20.669]]}, "structure_relaxed_in_r2scan": {"lattice_angstrom": [[2.518, 5.035, 0.0], [-5.035, 2.518, 0.0], [0.004, -2.515, 33.903]], "species": ["W", "W", "Hf", "W", "W", "Hf", "C", "C", "C", "C", "C", "C", "C", "C", "C", "C", "C", "C", "C", "C", "C", "C", "C", "C", "C", "C", "C", "C", "C", "C", "C", "C", "C", "C", "C", "C", "C", "C", "C", "C", "C", "C", "C", "C", "C", "C", "C", "C", "C", "C", "C", "C", "C", "C", "C", "C", "C", "C", "C", "C", "C", "C", "C", "C", "C", "C", "C", "C", "C", "C", "C", "C", "C", "C", "C", "C", "C", "C", "C", "C", "C", "C", "C", "C", "C", "C", "C", "C", "C", "C", "C", "C", "C", "C", "C", "C", "C", "C", "C", "C", "C", "C", "C", "C", "C", "C", "C", "C", "C", "C", "C", "Hf", "W", "W", "Hf", "W", "W", "Hf", "W", "W", "Hf", "W", "W", "Hf", "W", "W", "Hf", "W", "W", "Hf"], "cartesian_positions_angstrom": [[-0.672, 6.29, -12.496], [-1.839, 3.788, -12.496], [0.004, 1.261, -11.406], [-2.529, 5.766, -10.652], [0.016, 4.31, -10.651], [-2.514, 2.52, -10.072], [-4.213, 3.774, -8.908], [-0.82, 1.262, -8.908], [-1.416, 6.249, -8.884], [1.261, 3.771, -8.871], [-1.09, 3.824, -8.878], [1.208, 2.511, -8.035], [-3.852, 2.498, -8.039], [1.314, 5.035, -8.043], [-1.175, 2.538, -8.037], [-1.255, 5.039, -8.023], [-2.515, 2.516, -7.168], [0.025, 5.07, -7.134], [-2.534, 5.001, -7.134], [2.507, 5.006, -7.081], [0.017, 2.542, -7.075], [-2.522, 3.765, -6.251], [-2.511, 1.269, -6.251], [0.001, 1.254, -6.213], [0.012, 3.797, -6.227], [-2.526, 6.272, -6.224], [-1.255, 6.29, -5.347], [-1.257, 3.784, -5.349], [-1.259, 1.267, -5.337], [-3.774, 3.77, -5.339], [1.259, 3.775, -5.329], [-1.26, 2.525, -4.453], [-1.259, 5.036, -4.455], [-3.776, 2.514, -4.451], [1.259, 2.515, -4.447], [1.258, 5.036, -4.448], [0.0, 5.036, -3.561], [-2.518, 2.518, -3.561], [-2.518, 5.036, -3.561], [0.0, 0.0, -3.561], [0.0, 2.518, -3.561], [0.0, 6.294, -2.67], [-2.518, 3.777, -2.67], [-2.518, 6.294, -2.67], [0.0, 1.259, -2.67], [0.0, 3.777, -2.67], [1.259, 3.777, -1.78], [-1.259, 1.259, -1.78], [-1.259, 3.777, -1.78], [-1.259, 6.294, -1.78], [-3.777, 3.777, -1.78], [1.259, 5.036, -0.89], [-1.259, 2.518, -0.89], [-1.259, 5.036, -0.89], [-3.777, 2.518, -0.89], [1.259, 2.518, -0.89], [-2.518, 5.036, 0.0], [0.0, 0.0, 0.0], [0.0, 2.518, 0.0], [0.0, 5.036, 0.0], [-2.518, 2.518, 0.0], [-2.518, 6.294, 0.89], [0.0, 1.259, 0.89], [0.0, 3.777, 0.89], [-2.518, 1.259, 0.89], [-2.518, 3.777, 0.89], [-1.259, 3.777, 1.78], [-1.259, 6.294, 1.78], [-3.777, 3.777, 1.78], [1.259, 3.777, 1.78], [-1.259, 1.259, 1.78], [-1.259, 5.036, 2.67], [-3.777, 2.518, 2.67], [1.259, 2.518, 2.67], [1.259, 5.036, 2.67], [-1.259, 2.518, 2.67], [0.0, 2.518, 3.561], [0.0, 5.036, 3.561], [-2.518, 2.518, 3.561], [-2.518, 5.036, 3.561], [0.0, 0.0, 3.561], [-0.001, 1.258, 4.449], [0.003, 3.777, 4.452], [-2.518, 3.776, 4.448], [-2.523, 1.259, 4.454], [-2.517, 6.295, 4.456], [-3.777, 3.774, 5.33], [-1.265, 6.293, 5.348], [-1.266, 1.257, 5.34], [-1.252, 3.777, 5.338], [1.264, 3.778, 5.346], [-1.26, 2.518, 6.216], [-3.8, 2.527, 6.227], [-3.755, 5.023, 6.223], [-1.25, 5.03, 6.252], [1.246, 5.039, 6.252], [0.028, 2.502, 7.077], [-2.547, 2.531, 7.078], [-2.485, 5.014, 7.134], [-0.037, 0.021, 7.135], [-0.002, 5.034, 7.169], [-2.523, 6.292, 8.022], [0.019, 3.694, 8.04], [-2.543, 1.339, 8.04], [-0.005, 1.312, 8.042], [-2.513, 3.724, 8.038], [1.302, 3.61, 8.882], [-3.775, 3.785, 8.871], [-1.312, 6.453, 8.885], [-1.264, 1.695, 8.91], [-1.257, 3.338, 8.91], [-0.0, 5.038, 10.073], [-3.242, 5.029, 10.653], [-4.303, 2.538, 10.652], [-1.255, 2.52, 11.408], [1.273, 4.366, 12.497], [-1.26, 5.716, 12.499], [-3.77, 3.781, 13.313], [-0.653, 3.789, 14.266], [-1.851, 1.257, 14.266], [-2.511, 6.299, 15.148], [0.005, 1.884, 16.049], [-2.508, 3.161, 16.048], [0.007, 5.041, 16.953], [-4.389, 2.521, 17.858], [-3.149, 5.043, 17.858], [-1.251, 2.524, 18.758], [-1.244, 5.701, 19.64], [1.259, 4.381, 19.64], [-3.769, 3.782, 20.593]]}}], "notes_on_the_results": {"notes": ["the search could add or remove atoms at the chemical potentials given, as if from a reservoir, and the interface energy includes what that gained; had the two crystals been their only source, with pure elements left over, the same cells would give 3.90 J/m², or less if those elements reacted in turn"]}, "run_times": ["structure search with the learned potential PET-MAD, 4 runs (110 to 202 atoms): 755 to 1,375 s each on 16 vCPUs (AMD EPYC).", "r²SCAN relaxation in our DFT code, 2 runs (130 to 202 atoms): 157 to 565 s each on 16 vCPUs (AMD EPYC).", "r²SCAN single point in our DFT code (202 atoms): 770 s on 16 vCPUs (AMD EPYC).", "r²SCAN single point in our DFT code (130 atoms): 155 s on 16 vCPUs (AMD EPYC)."]}